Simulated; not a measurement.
{"material": "amorphous Sc₀.₆Ga₀.₄O₁.₅ on 4H-SiC", "family": "amorphous insulators on GaN and silicon carbide", "design": {"channel": "4H-SiC", "host": "Sc", "guest": "Ga", "share": 0.4, "nitrogen": 0}, "what": "one periodic stack of amorphous Sc₀.₆Ga₀.₄O₁.₅ and 4H-SiC(0001), with two interfaces", "formula": "Ga17Sc25C120H24O75Si120", "method": "Quenched from the melt with the learned potential PET-MAD, and partly relaxed in r²SCAN with the channel's inner planes held. The barriers use this stack's line-up, HSE06 edges for the channel, and dielectric-dependent PBE0 edges for the vibrating glass. The channel is two mirrored halves, whose backs are capped with hydrogen and face each other across a gap.", "check_against_measurements": {"summary": "Barriers for holes were compared with 18 photoemission values from three groups, mostly of simple oxides on GaN. A change of insulator within one group's values was 0.63 eV off, against 1.03 eV for predicting no change, but among the metal oxides alone it was hardly better than predicting no change. Barriers for electrons failed the same check (1.6 eV off, no better than no change), and oxynitrides, the interface's own dipole and the other properties are unchecked.", "properties": {"barrier for holes": {"bar": "missed, with an error in a change of 0.63 eV, where 0.5 was allowed and predicting no change gives 1.03", "least_change_taken_as_resolved": "0.65 eV"}}, "failed": {"barrier for electrons": "an error in a change of 1.63 eV, against a bar of 0.50 and 1.60 for predicting no change"}}, "known_limit": "Against 12 measured cases on GaN and SiC, ten of this method's conduction edges were within about 0.8 eV, as often high as low. MgO's was about 3 eV too low, and that of an oxide of Al and Ti 1.5 eV too high. So a change in the barrier for electrons between insulators was no better than predicting none.", "caveats": ["By our own rule, a cell is partly crystallised if its cations' strongest Bragg peak is over half a perfect crystal's. Glassy ones have 0.15 to 0.4 of it, and some lie between.", "The hybrid's gaps of these glasses can miss those of real films by about 2 eV either way. Silica's is 9.9 eV against a measured 8.9 (Afanas'ev and Stesmans, 2000), and MgO's barriers on GaN are 2.3 eV for holes and 0.1 for electrons, against a measured 1.2 and 2.8 (Supardan and colleagues, 2019)."], "quench_ps": 13.8, "partly_crystallised": false, "strongest_bragg_peak_of_the_cations": 0.395, "barriers_ev": {"electrons": 0.228, "holes": 2.062}, "r2scan_gap_at_one_k_point_ev": 2.691, "largest_force_left_ev_angstrom": 0.114, "structure_from_learned_potential": {"lattice_angstrom": [[9.228, 5.328, 0.0], [-9.228, 5.328, 0.0], [0.0, 0.0, 44.366]], "sites_fractional": [["Si", 0.0064, 0.5058, 0.6179], ["Si", 0.1679, 0.8357, 0.6194], ["Si", 0.9988, 0.0063, 0.6169], ["Si", 0.1707, 0.3378, 0.6181], ["Si", 0.3399, 0.6755, 0.6186], ["Si", 0.3357, 0.1678, 0.6182], ["Si", 0.5001, 0.5024, 0.6168], ["Si", 0.6675, 0.8357, 0.6163], ["Si", 0.5045, 0.0055, 0.6162], ["Si", 0.6685, 0.3349, 0.6187], ["Si", 0.8339, 0.6703, 0.6189], ["Si", 0.8338, 0.1701, 0.6167], ["C", 0.1717, 0.6715, 0.604], ["C", 0.3346, 0.0021, 0.604], ["C", 0.1701, 0.1703, 0.6039], ["C", 0.3348, 0.5055, 0.6039], ["C", 0.5029, 0.8378, 0.6031], ["C", 0.5013, 0.3352, 0.6043], ["C", 0.6679, 0.6687, 0.6032], ["C", 0.8322, 0.0024, 0.6028], ["C", 0.6689, 0.1714, 0.6026], ["C", 0.836, 0.5034, 0.6048], ["C", 0.0008, 0.8373, 0.6048], ["C", 0.0033, 0.3366, 0.6039], ["Si", 0.1676, 0.6675, 0.5613], ["Si", 0.3331, 0.0002, 0.5612], ["Si", 0.1675, 0.1674, 0.5611], ["Si", 0.3331, 0.5011, 0.5611], ["Si", 0.5, 0.8337, 0.5606], ["Si", 0.5002, 0.3334, 0.5613], ["Si", 0.6671, 0.6669, 0.5608], ["Si", 0.8329, 0.0002, 0.5605], ["Si", 0.667, 0.1677, 0.5605], ["Si", 0.8337, 0.5006, 0.5616], ["Si", 0.0001, 0.8338, 0.5616], ["Si", 0.0007, 0.3341, 0.5611], ["C", 0.1667, 0.5, 0.5469], ["C", 0.3333, 0.8333, 0.5469], ["C", 0.1667, 1.0, 0.5469], ["C", 0.3333, 0.3333, 0.5469], ["C", 0.5, 0.6667, 0.5469], ["C", 0.5, 0.1667, 0.5469], ["C", 0.6667, 0.5, 0.5469], ["C", 0.8333, 0.8333, 0.5469], ["C", 0.6667, 1.0, 0.5469], ["C", 0.8333, 0.3333, 0.5469], ["C", 0.0, 0.6667, 0.5469], ["C", 0.0, 0.1667, 0.5469], ["Si", 0.1667, 0.5, 0.5042], ["Si", 0.3333, 0.8333, 0.5042], ["Si", 0.1667, 1.0, 0.5042], ["Si", 0.3333, 0.3333, 0.5042], ["Si", 0.5, 0.6667, 0.5042], ["Si", 0.5, 0.1667, 0.5042], ["Si", 0.6667, 0.5, 0.5042], ["Si", 0.8333, 0.8333, 0.5042], ["Si", 0.6667, 1.0, 0.5042], ["Si", 0.8333, 0.3333, 0.5042], ["Si", 0.0, 0.6667, 0.5042], ["Si", 0.0, 0.1667, 0.5042], ["C", 0.1667, 0.6667, 0.49], ["C", 0.3333, 0.0, 0.49], ["C", 0.1667, 0.1667, 0.49], ["C", 0.3333, 0.5, 0.49], ["C", 0.5, 0.8333, 0.49], ["C", 0.5, 0.3333, 0.49], ["C", 0.6667, 0.6667, 0.49], ["C", 0.8333, 0.0, 0.49], ["C", 0.6667, 0.1667, 0.49], ["C", 0.8333, 0.5, 0.49], ["C", 0.0, 0.8333, 0.49], ["C", 0.0, 0.3333, 0.49], ["Si", 0.1667, 0.6667, 0.4474], ["Si", 0.3333, 0.0, 0.4474], ["Si", 0.1667, 0.1667, 0.4474], ["Si", 0.3333, 0.5, 0.4474], ["Si", 0.5, 0.8333, 0.4474], ["Si", 0.5, 0.3333, 0.4474], ["Si", 0.6667, 0.6667, 0.4474], ["Si", 0.8333, 0.0, 0.4474], ["Si", 0.6667, 0.1667, 0.4474], ["Si", 0.8333, 0.5, 0.4474], ["Si", 0.0, 0.8333, 0.4474], ["Si", 0.0, 0.3333, 0.4474], ["C", 1.0, 0.5, 0.4334], ["C", 0.1667, 0.8333, 0.4334], ["C", 0.0, 0.0, 0.4334], ["C", 0.1667, 0.3333, 0.4334], ["C", 0.3333, 0.6667, 0.4334], ["C", 0.3333, 0.1667, 0.4334], ["C", 0.5, 0.5, 0.4334], ["C", 0.6667, 0.8333, 0.4334], ["C", 0.5, 1.0, 0.4334], ["C", 0.6667, 0.3333, 0.4334], ["C", 0.8333, 0.6667, 0.4334], ["C", 0.8333, 0.1667, 0.4334], ["Si", 1.0, 0.5, 0.3907], ["Si", 0.1667, 0.8333, 0.3907], ["Si", 0.0, 0.0, 0.3907], ["Si", 0.1667, 0.3333, 0.3907], ["Si", 0.3333, 0.6667, 0.3907], ["Si", 0.3333, 0.1667, 0.3907], ["Si", 0.5, 0.5, 0.3907], ["Si", 0.6667, 0.8333, 0.3907], ["Si", 0.5, 1.0, 0.3907], ["Si", 0.6667, 0.3333, 0.3907], ["Si", 0.8333, 0.6667, 0.3907], ["Si", 0.8333, 0.1667, 0.3907], ["C", 0.1667, 0.6667, 0.3765], ["C", 0.3333, 0.0, 0.3765], ["C", 0.1667, 0.1667, 0.3765], ["C", 0.3333, 0.5, 0.3765], ["C", 0.5, 0.8333, 0.3765], ["C", 0.5, 0.3333, 0.3765], ["C", 0.6667, 0.6667, 0.3765], ["C", 0.8333, 0.0, 0.3765], ["C", 0.6667, 0.1667, 0.3765], ["C", 0.8333, 0.5, 0.3765], ["C", 0.0, 0.8333, 0.3765], ["C", 0.0, 0.3333, 0.3765], ["H", 0.1667, 0.6667, 0.3523], ["H", 0.3333, 0.0, 0.3523], ["H", 0.1667, 0.1667, 0.3523], ["H", 0.3333, 0.5, 0.3523], ["H", 0.5, 0.8333, 0.3523], ["H", 0.5, 0.3333, 0.3523], ["H", 0.6667, 0.6667, 0.3523], ["H", 0.8333, 0.0, 0.3523], ["H", 0.6667, 0.1667, 0.3523], ["H", 0.8333, 0.5, 0.3523], ["H", 0.0, 0.8333, 0.3523], ["H", 0.0, 0.3333, 0.3523], ["Si", 0.9982, 0.4999, 0.9997], ["Si", 0.1667, 0.8376, 0.9992], ["Si", 0.9954, 0.0024, 0.9995], ["Si", 0.1649, 0.3359, 0.9993], ["Si", 0.3297, 0.6679, 0.9995], ["Si", 0.3304, 0.1642, 0.9995], ["Si", 0.4964, 0.5023, 0.9999], ["Si", 0.6604, 0.8322, 0.0], ["Si", 0.4973, 0.0002, 0.9996], ["Si", 0.6665, 0.3385, 0.9989], ["Si", 0.8325, 0.6698, 0.0013], ["Si", 0.8337, 0.1734, 0.9999], ["C", 0.1642, 0.6689, 0.0131], ["C", 0.3314, 0.0003, 0.0144], ["C", 0.165, 0.1679, 0.0132], ["C", 0.3313, 0.5025, 0.014], ["C", 0.4962, 0.8331, 0.0142], ["C", 0.4974, 0.3347, 0.0131], ["C", 0.664, 0.6678, 0.0142], ["C", 0.8282, 0.0015, 0.0135], ["C", 0.6648, 0.17, 0.0131], ["C", 0.8329, 0.5019, 0.0141], ["C", 0.0003, 0.8371, 0.014], ["C", 0.9996, 0.3361, 0.0146], ["Si", 0.1664, 0.6672, 0.0564], ["Si", 0.3328, 0.9999, 0.0567], ["Si", 0.1665, 0.1669, 0.0562], ["Si", 0.333, 0.5005, 0.0566], ["Si", 0.4993, 0.8331, 0.0567], ["Si", 0.4995, 0.3335, 0.0563], ["Si", 0.6659, 0.6668, 0.0568], ["Si", 0.8323, 0.0003, 0.0564], ["Si", 0.6664, 0.1674, 0.0562], ["Si", 0.8333, 0.4999, 0.0567], ["Si", 0.0006, 0.8344, 0.0566], ["Si", 1.0, 0.3338, 0.0568], ["C", 0.1667, 0.5, 0.0708], ["C", 0.3333, 0.8333, 0.0708], ["C", 0.1667, 1.0, 0.0708], ["C", 0.3333, 0.3333, 0.0708], ["C", 0.5, 0.6667, 0.0708], ["C", 0.5, 0.1667, 0.0708], ["C", 0.6667, 0.5, 0.0708], ["C", 0.8333, 0.8333, 0.0708], ["C", 0.6667, 1.0, 0.0708], ["C", 0.8333, 0.3333, 0.0708], ["C", 0.0, 0.6667, 0.0708], ["C", 0.0, 0.1667, 0.0708], ["Si", 0.1667, 0.5, 0.1135], ["Si", 0.3333, 0.8333, 0.1135], ["Si", 0.1667, 1.0, 0.1135], ["Si", 0.3333, 0.3333, 0.1135], ["Si", 0.5, 0.6667, 0.1135], ["Si", 0.5, 0.1667, 0.1135], ["Si", 0.6667, 0.5, 0.1135], ["Si", 0.8333, 0.8333, 0.1135], ["Si", 0.6667, 1.0, 0.1135], ["Si", 0.8333, 0.3333, 0.1135], ["Si", 0.0, 0.6667, 0.1135], ["Si", 0.0, 0.1667, 0.1135], ["C", 0.1667, 0.6667, 0.1277], ["C", 0.3333, 0.0, 0.1277], ["C", 0.1667, 0.1667, 0.1277], ["C", 0.3333, 0.5, 0.1277], ["C", 0.5, 0.8333, 0.1277], ["C", 0.5, 0.3333, 0.1277], ["C", 0.6667, 0.6667, 0.1277], ["C", 0.8333, 0.0, 0.1277], ["C", 0.6667, 0.1667, 0.1277], ["C", 0.8333, 0.5, 0.1277], ["C", 0.0, 0.8333, 0.1277], ["C", 0.0, 0.3333, 0.1277], ["Si", 0.1667, 0.6667, 0.1703], ["Si", 0.3333, 0.0, 0.1703], ["Si", 0.1667, 0.1667, 0.1703], ["Si", 0.3333, 0.5, 0.1703], ["Si", 0.5, 0.8333, 0.1703], ["Si", 0.5, 0.3333, 0.1703], ["Si", 0.6667, 0.6667, 0.1703], ["Si", 0.8333, 0.0, 0.1703], ["Si", 0.6667, 0.1667, 0.1703], ["Si", 0.8333, 0.5, 0.1703], ["Si", 0.0, 0.8333, 0.1703], ["Si", 0.0, 0.3333, 0.1703], ["C", 1.0, 0.5, 0.1843], ["C", 0.1667, 0.8333, 0.1843], ["C", 0.0, 0.0, 0.1843], ["C", 0.1667, 0.3333, 0.1843], ["C", 0.3333, 0.6667, 0.1843], ["C", 0.3333, 0.1667, 0.1843], ["C", 0.5, 0.5, 0.1843], ["C", 0.6667, 0.8333, 0.1843], ["C", 0.5, 1.0, 0.1843], ["C", 0.6667, 0.3333, 0.1843], ["C", 0.8333, 0.6667, 0.1843], ["C", 0.8333, 0.1667, 0.1843], ["Si", 1.0, 0.5, 0.227], ["Si", 0.1667, 0.8333, 0.227], ["Si", 0.0, 0.0, 0.227], ["Si", 0.1667, 0.3333, 0.227], ["Si", 0.3333, 0.6667, 0.227], ["Si", 0.3333, 0.1667, 0.227], ["Si", 0.5, 0.5, 0.227], ["Si", 0.6667, 0.8333, 0.227], ["Si", 0.5, 1.0, 0.227], ["Si", 0.6667, 0.3333, 0.227], ["Si", 0.8333, 0.6667, 0.227], ["Si", 0.8333, 0.1667, 0.227], ["C", 0.1667, 0.6667, 0.2412], ["C", 0.3333, 0.0, 0.2412], ["C", 0.1667, 0.1667, 0.2412], ["C", 0.3333, 0.5, 0.2412], ["C", 0.5, 0.8333, 0.2412], ["C", 0.5, 0.3333, 0.2412], ["C", 0.6667, 0.6667, 0.2412], ["C", 0.8333, 0.0, 0.2412], ["C", 0.6667, 0.1667, 0.2412], ["C", 0.8333, 0.5, 0.2412], ["C", 0.0, 0.8333, 0.2412], ["C", 0.0, 0.3333, 0.2412], ["H", 0.1667, 0.6667, 0.2653], ["H", 0.3333, 0.0, 0.2653], ["H", 0.1667, 0.1667, 0.2653], ["H", 0.3333, 0.5, 0.2653], ["H", 0.5, 0.8333, 0.2653], ["H", 0.5, 0.3333, 0.2653], ["H", 0.6667, 0.6667, 0.2653], ["H", 0.8333, 0.0, 0.2653], ["H", 0.6667, 0.1667, 0.2653], ["H", 0.8333, 0.5, 0.2653], ["H", 0.0, 0.8333, 0.2653], ["H", 0.0, 0.3333, 0.2653], ["O", 0.5211, 0.4073, 0.8566], ["O", 0.4861, 0.723, 0.7654], ["O", 0.9197, 0.2371, 0.7064], ["Sc", 0.1137, 0.1554, 0.8892], ["Ga", 0.3598, 0.0041, 0.9386], ["Sc", 0.3715, 0.4601, 0.8741], ["O", 0.5593, 0.6343, 0.7075], ["O", 0.1354, 0.6441, 0.7719], ["Sc", 0.4919, 0.4033, 0.812], ["O", 0.0165, 0.5125, 0.6548], ["O", 0.9708, 0.6556, 0.9184], ["O", 0.4783, 0.1621, 0.9136], ["Ga", 0.3048, 0.9552, 0.7396], ["Ga", 0.6629, 0.6655, 0.673], ["O", 0.9665, 0.1739, 0.9122], ["O", 0.327, 0.6662, 0.9617], ["O", 0.949, 0.5415, 0.7104], ["Sc", 0.4381, 0.0306, 0.8233], ["O", 0.0888, 0.6873, 0.8607], ["O", 0.3364, 0.1535, 0.9625], ["O", 0.9592, 1.0, 0.8539], ["O", 0.1304, 0.9726, 0.9021], ["O", 0.8393, 0.7338, 0.7441], ["O", 0.6439, 0.8221, 0.9625], ["Sc", 0.4902, 0.1467, 0.6848], ["O", 0.8025, 0.4264, 0.7706], ["O", 0.3112, 0.314, 0.9066], ["Ga", 0.8017, 0.5209, 0.9384], ["Ga", 0.1824, 0.8715, 0.8765], ["Ga", 0.7461, 0.1359, 0.7246], ["O", 0.6645, 0.32, 0.6555], ["O", 0.994, 0.0322, 0.6532], ["O", 0.8107, 0.4885, 0.8342], ["Sc", 0.4661, 0.3288, 0.9332], ["O", 0.1634, 0.3431, 0.963], ["O", 0.8473, 0.1877, 0.963], ["Sc", 0.342, 0.5058, 0.6861], ["Sc", 0.1355, 0.6858, 0.6883], ["Ga", 0.5451, 0.9209, 0.7708], ["O", 0.8252, 0.8581, 0.914], ["O", 0.6712, 0.3592, 0.9619], ["O", 0.9776, 0.9937, 0.963], ["Sc", 0.4941, 0.8609, 0.8803], ["Sc", 0.6243, 0.6362, 0.7525], ["Ga", 0.6348, 0.1701, 0.8942], ["O", 0.4501, 0.6586, 0.9019], ["O", 0.6509, 0.8429, 0.8557], ["O", 0.2939, 0.2354, 0.8024], ["O", 0.8369, 0.6749, 0.9646], ["O", 0.566, 0.2398, 0.8028], ["O", 0.6499, 0.496, 0.9133], ["O", 0.0026, 0.0326, 0.7081], ["O", 0.3775, 0.9343, 0.7766], ["Sc", 0.1769, 0.1709, 0.6806], ["Sc", 0.9564, 0.6176, 0.7517], ["O", 0.3888, 0.8061, 0.8314], ["O", 0.5139, 0.4163, 0.7605], ["Sc", 0.1108, 0.0249, 0.8088], ["O", 0.7796, 0.3595, 0.8881], ["O", 0.4998, 0.5118, 0.6539], ["O", 0.6634, 0.6359, 0.8012], ["O", 0.8201, 0.6717, 0.656], ["Sc", 0.2835, 0.2594, 0.7541], ["Sc", 0.834, 0.0647, 0.828], ["O", 0.8311, 0.173, 0.6533], ["Ga", 0.4849, 0.6626, 0.9425], ["Sc", 0.2657, 0.5876, 0.7538], ["Sc", 0.5967, 0.277, 0.7547], ["Ga", 0.5121, 0.8685, 0.6794], ["O", 0.2415, 0.9719, 0.8389], ["O", 0.3954, 0.1522, 0.7289], ["O", 0.2831, 0.3265, 0.7099], ["O", 0.4129, 0.93, 0.7064], ["Sc", 0.8554, 0.3669, 0.6828], ["Sc", 0.1676, 0.71, 0.8175], ["Sc", 0.9865, 0.8457, 0.9352], ["O", 0.3377, 0.1623, 0.6562], ["O", 0.6588, 0.112, 0.7599], ["O", 0.6485, 0.0106, 0.9079], ["Ga", 0.8082, 0.8447, 0.8741], ["O", 0.6884, 0.9643, 0.7028], ["O", 0.49, 0.9916, 0.9633], ["O", 0.3605, 0.6926, 0.6565], ["O", 0.7992, 0.6804, 0.8612], ["O", 0.1736, 0.8456, 0.9611], ["O", 0.1716, 0.3113, 0.8583], ["O", 0.0055, 0.782, 0.8025], ["O", 0.1877, 0.3414, 0.6553], ["Ga", 0.0046, 0.9075, 0.7354], ["O", 0.251, 0.6003, 0.7097], ["O", 0.5482, 0.0627, 0.8596], ["O", 0.6618, 0.8302, 0.6542], ["O", 0.5131, 0.0097, 0.6533], ["O", 0.1664, 0.8277, 0.6556], ["Ga", 0.7028, 0.4811, 0.8738], ["O", 0.1454, 0.0296, 0.7624], ["Sc", 0.7975, 0.0088, 0.9358], ["Ga", 0.8339, 0.6668, 0.8208], ["Ga", 0.0209, 0.3317, 0.9383], ["O", 0.3073, 0.8515, 0.9059], ["O", 0.0901, 0.4739, 0.9067], ["Ga", 0.7705, 0.3366, 0.8088], ["Sc", 0.1529, 0.6544, 0.9307], ["O", 0.6701, 0.2563, 0.711], ["O", 0.8513, 0.2566, 0.8324], ["O", 0.2188, 0.3986, 0.768], ["O", 0.9978, 0.494, 0.9622], ["O", 0.1067, 0.5036, 0.8258], ["O", 0.4906, 0.5082, 0.9623], ["Ga", 0.8709, 0.0611, 0.6817], ["Sc", 0.9892, 0.4615, 0.8645], ["O", 0.6688, 0.9362, 0.8007], ["Sc", 0.1653, 0.3532, 0.8138], ["Sc", 0.5351, 0.732, 0.8184], ["O", 0.3891, 0.5194, 0.8258], ["O", 0.1218, 0.822, 0.7246], ["O", 0.0072, 0.1366, 0.8026]]}, "structure_after_r2scan": {"lattice_angstrom": [[9.228, 5.328, 0.0], [-9.228, 5.328, 0.0], [0.0, 0.0, 44.366]], "sites_fractional": [["Si", 0.0059, 0.5024, 0.6179], ["Si", 0.1675, 0.8322, 0.6197], ["Si", 0.9984, 0.0026, 0.617], ["Si", 0.1703, 0.3341, 0.6183], ["Si", 0.3389, 0.6717, 0.6187], ["Si", 0.3358, 0.1645, 0.6184], ["Si", 0.4997, 0.4992, 0.6168], ["Si", 0.6668, 0.832, 0.6164], ["Si", 0.5042, 0.0022, 0.6163], ["Si", 0.6682, 0.3319, 0.6189], ["Si", 0.8337, 0.6673, 0.619], ["Si", 0.8333, 0.1665, 0.6169], ["C", 0.1709, 0.6685, 0.6041], ["C", 0.3345, 0.9991, 0.6042], ["C", 0.1698, 0.1672, 0.604], ["C", 0.3343, 0.5022, 0.604], ["C", 0.5023, 0.8348, 0.6032], ["C", 0.5012, 0.3325, 0.6044], ["C", 0.6675, 0.6658, 0.6032], ["C", 0.8319, 0.9993, 0.6029], ["C", 0.6686, 0.1686, 0.6028], ["C", 0.8358, 0.5009, 0.605], ["C", 0.0009, 0.8346, 0.605], ["C", 0.0029, 0.3336, 0.604], ["Si", 0.1677, 0.667, 0.5614], ["Si", 0.3331, 0.9996, 0.5613], ["Si", 0.1675, 0.1667, 0.5612], ["Si", 0.3329, 0.5005, 0.5612], ["Si", 0.5001, 0.8333, 0.5607], ["Si", 0.5002, 0.3327, 0.5613], ["Si", 0.667, 0.6665, 0.5608], ["Si", 0.8327, 0.9996, 0.5606], ["Si", 0.667, 0.1673, 0.5607], ["Si", 0.8335, 0.5, 0.5617], ["Si", 0.0001, 0.8332, 0.5617], ["Si", 0.0007, 0.3334, 0.5612], ["C", 0.1667, 0.5, 0.5469], ["C", 0.3333, 0.8333, 0.5469], ["C", 0.1667, 1.0, 0.5469], ["C", 0.3333, 0.3333, 0.5469], ["C", 0.5, 0.6667, 0.5469], ["C", 0.5, 0.1667, 0.5469], ["C", 0.6667, 0.5, 0.5469], ["C", 0.8333, 0.8333, 0.5469], ["C", 0.6667, 1.0, 0.5469], ["C", 0.8333, 0.3333, 0.5469], ["C", 0.0, 0.6667, 0.5469], ["C", 0.0, 0.1667, 0.5469], ["Si", 0.1667, 0.5, 0.5042], ["Si", 0.3333, 0.8333, 0.5042], ["Si", 0.1667, 1.0, 0.5042], ["Si", 0.3333, 0.3333, 0.5042], ["Si", 0.5, 0.6667, 0.5042], ["Si", 0.5, 0.1667, 0.5042], ["Si", 0.6667, 0.5, 0.5042], ["Si", 0.8333, 0.8333, 0.5042], ["Si", 0.6667, 1.0, 0.5042], ["Si", 0.8333, 0.3333, 0.5042], ["Si", 0.0, 0.6667, 0.5042], ["Si", 0.0, 0.1667, 0.5042], ["C", 0.1667, 0.6667, 0.49], ["C", 0.3333, 0.0, 0.49], ["C", 0.1667, 0.1667, 0.49], ["C", 0.3333, 0.5, 0.49], ["C", 0.5, 0.8333, 0.49], ["C", 0.5, 0.3333, 0.49], ["C", 0.6667, 0.6667, 0.49], ["C", 0.8333, 0.0, 0.49], ["C", 0.6667, 0.1667, 0.49], ["C", 0.8333, 0.5, 0.49], ["C", 0.0, 0.8333, 0.49], ["C", 0.0, 0.3333, 0.49], ["Si", 0.1667, 0.6667, 0.4474], ["Si", 0.3333, 0.0, 0.4474], ["Si", 0.1667, 0.1667, 0.4474], ["Si", 0.3333, 0.5, 0.4474], ["Si", 0.5, 0.8333, 0.4474], ["Si", 0.5, 0.3333, 0.4474], ["Si", 0.6667, 0.6667, 0.4474], ["Si", 0.8333, 0.0, 0.4474], ["Si", 0.6667, 0.1667, 0.4474], ["Si", 0.8333, 0.5, 0.4474], ["Si", 0.0, 0.8333, 0.4474], ["Si", 0.0, 0.3333, 0.4474], ["C", 1.0, 0.5, 0.4334], ["C", 0.1667, 0.8333, 0.4334], ["C", 0.0, 0.0, 0.4334], ["C", 0.1667, 0.3333, 0.4334], ["C", 0.3333, 0.6667, 0.4334], ["C", 0.3333, 0.1667, 0.4334], ["C", 0.5, 0.5, 0.4334], ["C", 0.6667, 0.8333, 0.4334], ["C", 0.5, 1.0, 0.4334], ["C", 0.6667, 0.3333, 0.4334], ["C", 0.8333, 0.6667, 0.4334], ["C", 0.8333, 0.1667, 0.4334], ["Si", 1.0, 0.5, 0.3907], ["Si", 0.1667, 0.8333, 0.3907], ["Si", 0.0, 0.0, 0.3907], ["Si", 0.1667, 0.3333, 0.3907], ["Si", 0.3333, 0.6667, 0.3907], ["Si", 0.3333, 0.1667, 0.3907], ["Si", 0.5, 0.5, 0.3907], ["Si", 0.6667, 0.8333, 0.3907], ["Si", 0.5, 1.0, 0.3907], ["Si", 0.6667, 0.3333, 0.3907], ["Si", 0.8333, 0.6667, 0.3907], ["Si", 0.8333, 0.1667, 0.3907], ["C", 0.1667, 0.6667, 0.3765], ["C", 0.3333, 0.0, 0.3765], ["C", 0.1667, 0.1667, 0.3765], ["C", 0.3333, 0.5, 0.3765], ["C", 0.5, 0.8333, 0.3765], ["C", 0.5, 0.3333, 0.3765], ["C", 0.6667, 0.6667, 0.3765], ["C", 0.8333, 0.0, 0.3765], ["C", 0.6667, 0.1667, 0.3765], ["C", 0.8333, 0.5, 0.3765], ["C", 0.0, 0.8333, 0.3765], ["C", 0.0, 0.3333, 0.3765], ["H", 0.1667, 0.6667, 0.3523], ["H", 0.3333, 0.0, 0.3523], ["H", 0.1667, 0.1667, 0.3523], ["H", 0.3333, 0.5, 0.3523], ["H", 0.5, 0.8333, 0.3523], ["H", 0.5, 0.3333, 0.3523], ["H", 0.6667, 0.6667, 0.3523], ["H", 0.8333, 0.0, 0.3523], ["H", 0.6667, 0.1667, 0.3523], ["H", 0.8333, 0.5, 0.3523], ["H", 0.0, 0.8333, 0.3523], ["H", 0.0, 0.3333, 0.3523], ["Si", 0.9969, 0.4965, 0.9999], ["Si", 0.1674, 0.8346, 0.9994], ["Si", 0.9955, 0.9988, 0.9996], ["Si", 0.1648, 0.3331, 0.9993], ["Si", 0.33, 0.6647, 0.9996], ["Si", 0.3308, 0.1614, 0.9994], ["Si", 0.4965, 0.4986, 0.0], ["Si", 0.6601, 0.8287, 0.0001], ["Si", 0.4977, 0.9969, 0.9997], ["Si", 0.6663, 0.3345, 0.9996], ["Si", 0.8324, 0.6663, 0.0014], ["Si", 0.8335, 0.1694, 0.9997], ["C", 0.164, 0.6657, 0.013], ["C", 0.3321, 0.9979, 0.0144], ["C", 0.165, 0.1654, 0.013], ["C", 0.3314, 0.4995, 0.014], ["C", 0.4964, 0.8303, 0.0143], ["C", 0.4972, 0.3317, 0.0132], ["C", 0.6643, 0.6648, 0.0142], ["C", 0.8284, 0.9985, 0.0134], ["C", 0.6652, 0.1665, 0.0132], ["C", 0.8326, 0.4991, 0.0145], ["C", 0.0004, 0.8342, 0.014], ["C", 0.9991, 0.333, 0.0145], ["Si", 0.1663, 0.6665, 0.0563], ["Si", 0.3328, 0.9994, 0.0567], ["Si", 0.1664, 0.1663, 0.0561], ["Si", 0.333, 0.4999, 0.0565], ["Si", 0.4992, 0.8326, 0.0567], ["Si", 0.4993, 0.3329, 0.0563], ["Si", 0.6659, 0.6662, 0.0568], ["Si", 0.8321, 0.9996, 0.0563], ["Si", 0.6664, 0.1667, 0.0562], ["Si", 0.8333, 0.4994, 0.0568], ["Si", 0.0007, 0.8338, 0.0566], ["Si", 0.9998, 0.3332, 0.0567], ["C", 0.1667, 0.5, 0.0708], ["C", 0.3333, 0.8333, 0.0708], ["C", 0.1667, 1.0, 0.0708], ["C", 0.3333, 0.3333, 0.0708], ["C", 0.5, 0.6667, 0.0708], ["C", 0.5, 0.1667, 0.0708], ["C", 0.6667, 0.5, 0.0708], ["C", 0.8333, 0.8333, 0.0708], ["C", 0.6667, 1.0, 0.0708], ["C", 0.8333, 0.3333, 0.0708], ["C", 0.0, 0.6667, 0.0708], ["C", 0.0, 0.1667, 0.0708], ["Si", 0.1667, 0.5, 0.1135], ["Si", 0.3333, 0.8333, 0.1135], ["Si", 0.1667, 1.0, 0.1135], ["Si", 0.3333, 0.3333, 0.1135], ["Si", 0.5, 0.6667, 0.1135], ["Si", 0.5, 0.1667, 0.1135], ["Si", 0.6667, 0.5, 0.1135], ["Si", 0.8333, 0.8333, 0.1135], ["Si", 0.6667, 1.0, 0.1135], ["Si", 0.8333, 0.3333, 0.1135], ["Si", 0.0, 0.6667, 0.1135], ["Si", 0.0, 0.1667, 0.1135], ["C", 0.1667, 0.6667, 0.1277], ["C", 0.3333, 0.0, 0.1277], ["C", 0.1667, 0.1667, 0.1277], ["C", 0.3333, 0.5, 0.1277], ["C", 0.5, 0.8333, 0.1277], ["C", 0.5, 0.3333, 0.1277], ["C", 0.6667, 0.6667, 0.1277], ["C", 0.8333, 0.0, 0.1277], ["C", 0.6667, 0.1667, 0.1277], ["C", 0.8333, 0.5, 0.1277], ["C", 0.0, 0.8333, 0.1277], ["C", 0.0, 0.3333, 0.1277], ["Si", 0.1667, 0.6667, 0.1703], ["Si", 0.3333, 0.0, 0.1703], ["Si", 0.1667, 0.1667, 0.1703], ["Si", 0.3333, 0.5, 0.1703], ["Si", 0.5, 0.8333, 0.1703], ["Si", 0.5, 0.3333, 0.1703], ["Si", 0.6667, 0.6667, 0.1703], ["Si", 0.8333, 0.0, 0.1703], ["Si", 0.6667, 0.1667, 0.1703], ["Si", 0.8333, 0.5, 0.1703], ["Si", 0.0, 0.8333, 0.1703], ["Si", 0.0, 0.3333, 0.1703], ["C", 1.0, 0.5, 0.1843], ["C", 0.1667, 0.8333, 0.1843], ["C", 0.0, 0.0, 0.1843], ["C", 0.1667, 0.3333, 0.1843], ["C", 0.3333, 0.6667, 0.1843], ["C", 0.3333, 0.1667, 0.1843], ["C", 0.5, 0.5, 0.1843], ["C", 0.6667, 0.8333, 0.1843], ["C", 0.5, 1.0, 0.1843], ["C", 0.6667, 0.3333, 0.1843], ["C", 0.8333, 0.6667, 0.1843], ["C", 0.8333, 0.1667, 0.1843], ["Si", 1.0, 0.5, 0.227], ["Si", 0.1667, 0.8333, 0.227], ["Si", 0.0, 0.0, 0.227], ["Si", 0.1667, 0.3333, 0.227], ["Si", 0.3333, 0.6667, 0.227], ["Si", 0.3333, 0.1667, 0.227], ["Si", 0.5, 0.5, 0.227], ["Si", 0.6667, 0.8333, 0.227], ["Si", 0.5, 1.0, 0.227], ["Si", 0.6667, 0.3333, 0.227], ["Si", 0.8333, 0.6667, 0.227], ["Si", 0.8333, 0.1667, 0.227], ["C", 0.1667, 0.6667, 0.2412], ["C", 0.3333, 0.0, 0.2412], ["C", 0.1667, 0.1667, 0.2412], ["C", 0.3333, 0.5, 0.2412], ["C", 0.5, 0.8333, 0.2412], ["C", 0.5, 0.3333, 0.2412], ["C", 0.6667, 0.6667, 0.2412], ["C", 0.8333, 0.0, 0.2412], ["C", 0.6667, 0.1667, 0.2412], ["C", 0.8333, 0.5, 0.2412], ["C", 0.0, 0.8333, 0.2412], ["C", 0.0, 0.3333, 0.2412], ["H", 0.1667, 0.6667, 0.2653], ["H", 0.3333, 0.0, 0.2653], ["H", 0.1667, 0.1667, 0.2653], ["H", 0.3333, 0.5, 0.2653], ["H", 0.5, 0.8333, 0.2653], ["H", 0.5, 0.3333, 0.2653], ["H", 0.6667, 0.6667, 0.2653], ["H", 0.8333, 0.0, 0.2653], ["H", 0.6667, 0.1667, 0.2653], ["H", 0.8333, 0.5, 0.2653], ["H", 0.0, 0.8333, 0.2653], ["H", 0.0, 0.3333, 0.2653], ["O", 0.525, 0.393, 0.8571], ["O", 0.4877, 0.707, 0.7659], ["O", 0.9229, 0.2279, 0.7063], ["Sc", 0.1185, 0.1437, 0.8894], ["Ga", 0.36, 0.9965, 0.9387], ["Sc", 0.3745, 0.4474, 0.8741], ["O", 0.5612, 0.6225, 0.708], ["O", 0.1366, 0.6281, 0.7721], ["Sc", 0.4937, 0.3877, 0.8124], ["O", 0.0164, 0.5055, 0.6548], ["O", 0.9761, 0.6502, 0.9183], ["O", 0.4818, 0.153, 0.9136], ["Ga", 0.3061, 0.9429, 0.7396], ["Ga", 0.6625, 0.6589, 0.673], ["O", 0.9702, 0.1622, 0.9122], ["O", 0.3271, 0.6608, 0.9618], ["O", 0.9522, 0.5297, 0.7104], ["Sc", 0.441, 0.0147, 0.8229], ["O", 0.0919, 0.671, 0.8612], ["O", 0.3392, 0.1498, 0.9625], ["O", 0.9622, 0.9855, 0.8539], ["O", 0.135, 0.9614, 0.9023], ["O", 0.8413, 0.721, 0.7446], ["O", 0.644, 0.8163, 0.9626], ["Sc", 0.491, 0.139, 0.6845], ["O", 0.8044, 0.4118, 0.7704], ["O", 0.3165, 0.3039, 0.9068], ["Ga", 0.8123, 0.5122, 0.9398], ["Ga", 0.1813, 0.8554, 0.8768], ["Ga", 0.7497, 0.1274, 0.7248], ["O", 0.6651, 0.316, 0.6558], ["O", 0.9933, 0.0256, 0.6535], ["O", 0.8145, 0.4731, 0.834], ["Sc", 0.4744, 0.3228, 0.9338], ["O", 0.1634, 0.3407, 0.963], ["O", 0.8474, 0.1798, 0.9625], ["Sc", 0.3419, 0.4959, 0.6858], ["Sc", 0.1376, 0.6762, 0.6877], ["Ga", 0.5474, 0.9059, 0.77], ["O", 0.8269, 0.8477, 0.9138], ["O", 0.6715, 0.3525, 0.9626], ["O", 0.977, 0.986, 0.963], ["Sc", 0.496, 0.8472, 0.88], ["Sc", 0.6258, 0.6209, 0.7529], ["Ga", 0.6346, 0.1562, 0.8938], ["O", 0.4502, 0.6466, 0.9022], ["O", 0.6532, 0.8271, 0.8555], ["O", 0.2957, 0.2185, 0.8028], ["O", 0.8391, 0.6682, 0.9647], ["O", 0.5697, 0.2244, 0.8028], ["O", 0.6611, 0.4845, 0.9137], ["O", 0.0035, 0.0219, 0.7085], ["O", 0.3802, 0.9191, 0.7762], ["Sc", 0.1761, 0.163, 0.6806], ["Sc", 0.9594, 0.604, 0.7518], ["O", 0.3908, 0.7898, 0.8318], ["O", 0.5145, 0.4009, 0.761], ["Sc", 0.1131, 0.009, 0.8088], ["O", 0.7831, 0.3433, 0.8874], ["O", 0.4998, 0.5067, 0.6539], ["O", 0.6651, 0.6207, 0.8014], ["O", 0.8198, 0.6668, 0.6561], ["Sc", 0.285, 0.2458, 0.7542], ["Sc", 0.8357, 0.0485, 0.8278], ["O", 0.8302, 0.1659, 0.6537], ["Ga", 0.4847, 0.6555, 0.9428], ["Sc", 0.2669, 0.5729, 0.7537], ["Sc", 0.5983, 0.2632, 0.7549], ["Ga", 0.513, 0.8615, 0.6789], ["O", 0.2434, 0.953, 0.8388], ["O", 0.3971, 0.1402, 0.7291], ["O", 0.2847, 0.3171, 0.7101], ["O", 0.4146, 0.9209, 0.7063], ["Sc", 0.856, 0.3574, 0.6824], ["Sc", 0.1696, 0.695, 0.8178], ["Sc", 0.9881, 0.8371, 0.9357], ["O", 0.3379, 0.1573, 0.6563], ["O", 0.6609, 0.0979, 0.7599], ["O", 0.6501, 0.9979, 0.9076], ["Ga", 0.8113, 0.8296, 0.8739], ["O", 0.6899, 0.9563, 0.7028], ["O", 0.4904, 0.9859, 0.9634], ["O", 0.3581, 0.6859, 0.6567], ["O", 0.803, 0.6655, 0.8612], ["O", 0.1745, 0.8408, 0.9612], ["O", 0.1748, 0.2978, 0.8585], ["O", 0.0073, 0.7659, 0.8026], ["O", 0.1874, 0.3347, 0.6556], ["Ga", 0.0063, 0.8941, 0.735], ["O", 0.2523, 0.5901, 0.7099], ["O", 0.5502, 0.0482, 0.8592], ["O", 0.6585, 0.8222, 0.6544], ["O", 0.5142, 0.0043, 0.6535], ["O", 0.1667, 0.8225, 0.6559], ["Ga", 0.7076, 0.4671, 0.8741], ["O", 0.1482, 0.0149, 0.7623], ["Sc", 0.7996, 0.9983, 0.9358], ["Ga", 0.8356, 0.6502, 0.8208], ["Ga", 0.0191, 0.3191, 0.9379], ["O", 0.3094, 0.8406, 0.906], ["O", 0.0887, 0.4624, 0.9071], ["Ga", 0.7746, 0.3217, 0.8085], ["Sc", 0.1556, 0.6451, 0.9308], ["O", 0.672, 0.2449, 0.7111], ["O", 0.8567, 0.2418, 0.8318], ["O", 0.2231, 0.3856, 0.7687], ["O", 0.9915, 0.4886, 0.9622], ["O", 0.1111, 0.4895, 0.8261], ["O", 0.4914, 0.5017, 0.9623], ["Ga", 0.8717, 0.0529, 0.6818], ["Sc", 0.9922, 0.4472, 0.8645], ["O", 0.6676, 0.9218, 0.8008], ["Sc", 0.1654, 0.3371, 0.814], ["Sc", 0.5356, 0.7165, 0.8183], ["O", 0.3914, 0.503, 0.8259], ["O", 0.1238, 0.8091, 0.7246], ["O", 0.009, 0.1199, 0.8025]]}, "definitions": "The barrier for holes is the channel's valence edge less the insulator's, and that for electrons is the insulator's conduction edge less the channel's. By our own rule, the glass's valence edge passes over one filled level for every 20 anions, which in oxides usually puts it 0.2 to 0.7 eV under the highest, and with nitrogen can put it further. Its conduction edge passes over up to as many empty levels that are spread over fewer than ten atoms.", "run_times": ["r²SCAN and HSE06 on the channel's crystal (8 atoms): 8 s on 16 vCPUs (Intel Xeon).", "melt, quench and vibrations of the glass with PET-MAD, 6 runs (115 atoms): 1,354 to 2,599 s each on 4 vCPUs (AMD EPYC, Intel Xeon).", "r²SCAN relaxation of the glass in the DFT code, 6 runs (115 atoms): 100 to 635 s each on 16 vCPUs (AMD EPYC, Intel Xeon).", "levels of the glass in the DFT code, once with HSE06 and twice with dielectric-dependent PBE0, 6 runs (115 atoms): 388 to 642 s each on 16 vCPUs (AMD EPYC).", "melt and quench of the insulator on the channel with PET-MAD, 10 runs (285 atoms): 927 to 1,971 s each on 16 vCPUs (AMD EPYC, Intel Xeon).", "r²SCAN relaxation of the stack in the DFT code, 10 runs (381 atoms): 204 to 330 s each on 16 vCPUs (AMD EPYC, Intel Xeon)."]}